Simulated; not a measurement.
{"formula": "HoICl2", "space_group": "C2/m", "property": "electric field gradients and quadrupole couplings", "method": {"name": "r²SCAN+rVV10", "program": "our DFT code", "known_error": "In our tests on 74 crystals, 83 quadrupole couplings of various elements lay typically 10% from the measured ones, and within 25% four times in five, though small ones can be far off."}, "notes": ["The gradients are for atoms at rest. Vzz is the tensor's principal value of largest size. A coupling is the size of eQVzz/h, for the isotope's tabulated quadrupole moment Q (Stone, IAEA, INDC(NDS)-0833, 2021).", "Spin–orbit coupling is left out, which can move the gradients at and beside I. In our tests it moved some heavy elements' by next to nothing, and Bi's in Bi₂Se₃ by over half.", "Any hyperfine field from the 4f moments of Ho is left out.", "The remaining notes are on the crystal's structure and ground state.", "Ho is calculated as trivalent, with its 4f electrons held in the core, so their moment and levels are left out. Its PAW file is pslibrary's, regenerated with an added f projector that was set by agreement with VASP.", "The gap in r²SCAN+rVV10 is usually too narrow, but the 4f levels that are left out, above all Pr's and Tb's, can really lie inside a wide gap, and make the real one narrower still.", "With spin–orbit coupling a gap in r²SCAN+rVV10 is usually too narrow, so it needn't be nearer the real one than the gap without.", "The ground state's values with spin–orbit coupling are our DFT code's without it, plus the changes that VASP finds in r²SCAN, since our DFT code can't add it with our PAW files that hold 4f electrons in the core."], "caution": "The crystal's structure or ground state is in some doubt; see the notes after the results.", "values": {"sites": {"Ho": {"Vzz_1e21_V_per_m2": null}, "I": {"Vzz_1e21_V_per_m2": -14.2, "asymmetry": 0.09, "isotope": "127I", "quadrupole_coupling_size_MHz": 237, "highest_NQR_line_MHz": 71.0}, "Cl": {"Vzz_1e21_V_per_m2": -3.88, "asymmetry": 0.56, "Vzz_axis": "at 89° to its shortest bond (to Ho)", "isotope": "35Cl", "quadrupole_coupling_size_MHz": 7.66, "highest_NQR_line_MHz": 4.03}}}, "structure": {"cell": {"a": 6.681, "b": 12.775, "c": 6.441, "beta": 101.29}, "sites": [["Ho", "4g", 0, 0.1687, 0], ["I", "4i", 0.2228, 0, 0.2777], ["Cl", "8j", 0.2223, 0.3112, 0.2333]], "relaxed_in": "r²SCAN+rVV10", "starting_structure": "a calculated one, made by putting other elements into a structure from the Materials Project or the Crystallography Open Database and relaxing it with the learned potential PET-OMat"}, "ground_state": {"method": "r²SCAN+rVV10", "program": "our DFT code", "energy_above_hull_meV_per_atom": 10, "magnetic_order_without_4f_moments": "none"}, "notes_on_the_results": {"notes": ["In 10²¹ V/m², Vzz comes out as −4.39 (asymmetry 0.06) at Ho. That isn't given as a value, since the 4f electrons are frozen as a round shell, which leaves out their own gradient.", "By Löwdin's projections, Cl's p orbital along the axis of Vzz holds 1.86 electrons, and the two across it 1.78 each on average. These counts move charge from anions to cations, so they compare only between sites with like neighbours, and to about 0.03 electron. In our tests an imbalance of under 0.2 electron followed the gradient poorly.", "The remaining notes are on the crystal's structure and ground state.", "The ground state's band edges weren't searched for again with spin–orbit coupling, so its gap with that may be too wide."]}, "run_times": {"this_property": ["Our DFT code, r²SCAN+rVV10 single point with electric field gradients (8 atoms, 160 k-points): 31 s on 4 vCPUs (Intel Xeon).", "Our DFT code, r²SCAN+rVV10 single point (8 atoms, 160 k-points): 38 s on 4 vCPUs (Intel Xeon).", "Together these used 4.6 vCPU-minutes."]}}